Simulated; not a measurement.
{"formula": "BaSr5", "space_group": "P-62m", "property": "relaxed structure and formation energy", "method": {"name": "r²SCAN", "program": "dft", "known_error": "On alloys and other crystals with few anions or none in our tests, it missed measured formation enthalpies by 0.05 eV per atom and volumes by 1.5% on average. Its competing phases and elements may have used any of our builds. Put on one zero, their energies agreed within 0.13 meV per atom in nine of ten, but about one magnetic run in fifty ended in another state."}, "notes": ["A learned potential took the relaxation's first steps, and DFT finished it. No distortion of lower symmetry was looked for, except any that an order of spins or orbitals brings, so the crystal may be unstable against one.", "The hull is built from a list of measured and predicted phases of these elements, in the same method. Most of those were relaxed by a learned potential and then loosely by DFT, which in a few left the potential's cell as it was.", "The states at the Fermi level are averaged over about 0.1 eV.", "A label such as Sr1 counts that element's sites, in the structure's order.", "The formation energy is relative to bcc Ba and fcc Sr (ferromagnetic in r²SCAN, unlike the real metal; the moments lower that metal by about 8 meV per Sr atom)."], "caution": "Some of these results are doubtful; see the notes after them.", "values": {"formation_energy_eV_per_atom": -0.043, "energy_above_hull_meV_per_atom": 0, "cohesive_energy_eV_per_atom": 1.88, "band_gap_eV": 0.0, "states_at_fermi_level_per_eV_per_atom": 0.44, "unenhanced_sommerfeld_coefficient_mJ_per_K2_per_mol_of_atoms": 1.04, "density_g_per_cm3": 2.75, "volume_Å3_per_atom": 57.91, "magnetic_order": "ferromagnetic", "kind_of_order_is_decided_in_this_method": false, "net_moment_μB_per_formula_unit": 0.06, "dimensions_of_bonding": 3, "is_polar": false, "nearest_neighbours_Å": {"Sr–Sr": 4.32, "Ba–Sr": 4.35}, "neighbours": {"Ba": "12 Sr at 4.35 Å [anticuboctahedron]", "Sr1": "9 Sr (6 at 4.32 and 3 at 4.35 Å) and 3 Ba at 4.35 Å [anticuboctahedron]", "Sr2": "10 Sr (8 at 4.32 and 2 at 4.42 Å) and 2 Ba at 4.35 Å [anticuboctahedron]"}, "lowest_mixture_of_other_formulas": [{"formula": "BaSr17", "space_group": "C2/m", "share_of_atoms": 0.863, "formation_energy_eV_per_atom": -0.006, "structure_is_by_analogy": true}, {"formula": "Ba13Sr2", "space_group": "P-1", "share_of_atoms": 0.137, "formation_energy_eV_per_atom": -0.022, "structure_is_from": "Alexandria"}], "energy_above_that_mixture_meV_per_atom": -35}, "structure": {"cell": {"a": 7.541, "c": 7.055}, "sites": [["Ba", "1a", 0, 0, 0], ["Sr", "2c", "1/3", "2/3", 0], ["Sr", "3g", 0.3384, 0, 0.5]], "relaxed_in": "r²SCAN", "before_relaxation": {"source": "a calculated one from the Alexandria database", "space_group": "P-62m", "cell": {"a": 7.408, "c": 7.065}, "sites": [["Ba", "1a", 0, 0, 0], ["Sr", "2c", "1/3", "2/3", 0], ["Sr", "3g", 0.3361, 0, 0.5]]}}, "notes_on_the_results": {"notes": ["Another structure of this formula, one from Alexandria in space group C2/m, lies 53 meV per atom above the crystal.", "The magnetic order is undecided, since no order with opposed spins was tried. DFT often gives a metal weak moments that the real one lacks, so this one's may not be real."]}, "run_times": {"relaxation_and_ground_state": ["The learned potential PET-MAD, first guess at the structure, which DFT may not use (6 atoms): 9 s on 4 vCPUs (Intel Xeon).", "r²SCAN single point, 4 runs (6 atoms): from 8 s (5×5×5 k-mesh, light settings) to 46 s (5×5×5 k-mesh, spin-polarised, light settings) on 4 vCPUs (Intel Xeon), summing to 1.8 min.", "r²SCAN relaxation, 3 runs (6 atoms, 4 steps): from 7 s (7×7×7 k-mesh) to 17 s (7×7×7 k-mesh, spin-polarised) on 16 vCPUs (AMD EPYC), summing to 37 s.", "r²SCAN relaxation (6 atoms, 150 k-points, 5 steps): 21 s on 4 vCPUs (Intel Xeon).", "r²SCAN single point with band energies (6 atoms, 7×7×7 k-mesh, bands at 84 k-points, spin-polarised): 15 s on 16 vCPUs (AMD EPYC).", "Together these used 23 vCPU-minutes."]}}